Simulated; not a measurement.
{"formula": "AgMnCr4Se8", "space_group": "F-43m", "property": "band gap", "method": {"name": "HSE06, without phonons or spin–orbit coupling", "program": "dft", "known_error": "In our tests HSE06 and r²SCAN disagreed on which magnets are half-metals, as on Co₂MnSi and Co₂FeSi, and we have no test of one spin's gap against measurement."}, "notes": ["HSE06 exaggerates a metal's splitting of the spins, and can make a half-metal of one that really has no such gap, or no moments.", "The calculation keeps the crystal's symmetry, so it could miss a gap that needs orbitals or charges to order, or atoms to pair.", "The remaining notes are on the crystal's structure and ground state.", "Without a U, r²SCAN can turn an insulating sulfide or selenide with moments into a metal, as r²SCAN did GaV₄S₈ in our tests, though most such metals had no gap in HSE06 either.", "r²SCAN can give a metal moments that are too large, or that the real one lacks, and can choose the wrong order."], "caution": "The crystal's structure or ground state is in some doubt; see the notes after the results.", "values": {"band_gap_eV": 0.0, "gap_of_one_spin_eV": 2.51}, "structure": {"cell": {"a": 10.662}, "sites": [["Ag", "4a", 0, 0, 0], ["Mn", "4c", 0.25, 0.25, 0.25], ["Cr", "16e", 0.6265, 0.6265, 0.6265], ["Se", "16e", 0.3853, 0.3853, 0.3853], ["Se", "16e", 0.8617, 0.8617, 0.8617]], "relaxed_in": "r²SCAN", "starting_structure": "a calculated one, made by putting other elements into a structure from the Materials Project or the Crystallography Open Database and relaxing it with the learned potential PET-OMat"}, "ground_state": {"method": "r²SCAN", "program": "dft", "energy_above_hull_meV_per_atom": 0, "band_gap_eV": 0.0, "magnetic_order": "ferromagnetic"}, "notes_on_the_results": {"notes": ["It is a half-metal in HSE06: the minority spin has a gap of 2.51 eV, with the Fermi level about 0.2 eV above the gap's lower edge.", "In r²SCAN it is a half-metal too.", "The remaining notes are on the crystal's structure and ground state.", "The Mn ions lie on a symmetry axis and, by a rough count from the net moment, may have their d level partly filled, and no run started from a Jahn–Teller distortion that alternates from ion to ion. So r²SCAN could have missed a gap that needs such a distortion, or an order of the orbitals or charges.", "The ground state's Fermi level lies about 0.4 eV below a gap of about 0.6 eV, with 1 hole between them for every 14 atoms."]}, "run_times": {"this_property": ["HSE06 single point with band energies (14 atoms, 4×4×4 k-mesh, bands at 2 k-points, spin-polarised): 3.3 min on 16 vCPUs (AMD EPYC).", "HSE06 single point with band energies (14 atoms, 4×4×4 k-mesh, bands at 2 k-points, spin-polarised): 2.7 min on 32 vCPUs (AMD EPYC).", "PBEsol+U single point, 6 runs (14 atoms, 2×2×2 k-mesh, spin-polarised): 8 to 16 s each on 4 vCPUs (AMD EPYC), summing to 77 s.", "PBEsol+U search for the lowest filling of the orbitals (14 atoms, 2×2×2 k-mesh, spin-polarised, light settings): 8 s on 4 vCPUs (AMD EPYC).", "Together these used 2.4 vCPU-hours."]}}